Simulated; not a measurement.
{"formula": "Sc4RuPd2In", "space_group": "R-3m", "property": "plasma frequency and Fermi velocity", "method": {"name": "r²SCAN", "program": "The DFT code and BoltzTraP2 26.3.1", "known_error": "In our tests on 28 metals, its plasma frequencies missed the measured ones by 13% in the median and were mostly too high, most of all in the magnets Fe and FeSn, at 1.7 and 2.6 times the measured."}, "notes": ["BoltzTraP2 interpolated the bands from 1030 irreducible k-points. The sums over the Fermi surface are at 300 K, without spin–orbit coupling. The plasma frequency is Drude's, unscreened. All electrons are taken to have one mean free path λ, which isn't calculated. Correlations that make electrons heavier are left out."], "values": {"plasma_frequency_eV": 4.67, "rms_fermi_velocity_1e5_m_per_s": 5.2, "resistivity_times_mean_free_path_1e-16_ohm_m2": 12.3, "lowest_plasma_frequency_eV": 4.54, "highest_plasma_frequency_eV": 4.73, "resistivity_times_mean_free_path_along_best_axis_1e-16_ohm_m2": 12.0, "resistivity_times_mean_free_path_along_worst_axis_1e-16_ohm_m2": 13.1}, "structure": {"cell": {"a": 4.708, "c": 23.222}, "sites": [["Sc", "6c", 0, 0, 0.1152], ["Sc", "6c", 0, 0, 0.3682], ["Ru", "3a", 0, 0, 0], ["Pd", "6c", 0, 0, 0.2488], ["In", "3b", 0, 0, 0.5]], "relaxed_in": "r²SCAN", "starting_structure": "a calculated one from the Alexandria database"}, "ground_state": {"method": "r²SCAN", "program": "dft", "energy_above_hull_meV_per_atom": 63, "magnetic_order": "none"}, "notes_on_the_results": {"notes": ["The plasma frequency is 4.73 eV in the ab plane and 4.54 along c, with a root mean square of 4.67. On their own k-mesh, these sums have 0.57 states per eV and atom at the Fermi level.", "The resistivity times λ is 12.0 × 10⁻¹⁶ Ω m² in the ab plane and 13.1 along c, with a harmonic mean of 12.3."]}, "run_times": {"this_property": ["r²SCAN single point with band energies, 2 runs (8 atoms, 338 k-points): 15 s (bands at 58 k-points) and 18 s (bands at 144 k-points) on 4 vCPUs (AMD EPYC).", "r²SCAN single point with band energies, 5 runs (8 atoms, 338 k-points): from 9 s (bands at 320 k-points) to 22 s (bands at 1,030 k-points) on 16 vCPUs (AMD EPYC), summing to 73 s.", "BoltzTraP2, band interpolation and Boltzmann transport, 4 runs (8 atoms, 5 bands): from 6 s (144 irreducible k-points) to 12 s (1,030 irreducible k-points) on 4 vCPUs (AMD EPYC), summing to 32 s.", "Together these used 24 vCPU-minutes."]}}